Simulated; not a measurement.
{"formula": "RbK3Au2Sb2", "space_group": "Pm", "property": "orbital make-up of the electronic states", "method": {"name": "r²SCAN+rVV10, with Löwdin's projections of the states", "program": "our DFT code", "known_error": "In our tests on 61 crystals, our DFT code and VASP agreed within 0.05 eV on a centre and 1 point on a share nine times in ten, but another choice of orbitals often changes a share by 10 to 60% of itself, and typically moves a centre by 0.1 eV, or by 0.3 for an early metal's d and 0.7 for a metal's p."}, "notes": ["Our DFT code projects the states on free atoms' orbitals, made orthogonal by Löwdin's method, and our own script averages over energy, so counts and shares are approximate.", "A shell's centre is the mean energy of the middle 80% of its filled states, over all its element's atoms, and its marks are the means around their 10% and 90% points. Its count includes its share of the bonds, so a formally empty shell has one too.", "The shares of the highest filled and the lowest empty state are means over any states that are degenerate with them. Those within 0.3 eV can differ, since a flatter band nearby can outweigh that state.", "These states are calculated without spin–orbit coupling, which would split Au 5d, Rb 4p and Sb 5p.", "The remaining notes are on the crystal's structure and ground state.", "Without spin–orbit coupling, a narrow gap in r²SCAN+rVV10 of a compound of Sb, Te, Hg or Tl can be too wide as well as too narrow."], "caution": "Some of these results are doubtful; see the notes after them.", "structure": {"cell": {"a": 6.401, "b": 6.527, "c": 6.751, "beta": 106.55}, "sites": [["Rb", "1a", 0, 0, 0], ["K", "1a", 0.3478, 0, 0.6716], ["K", "1b", 0.0345, 0.5, 0.3141], ["K", "1b", 0.685, 0.5, 0.6434], ["Au", "2c", 0.5224, 0.2534, 0.1567], ["Sb", "1a", 0.7718, 0, 0.4321], ["Sb", "1b", 0.2596, 0.5, 0.8826]], "relaxed_in": "r²SCAN+rVV10", "starting_structure": "a calculated one from the Open Quantum Materials Database"}, "values": {"filled_shells": {"Rb 4p": {"electrons_per_atom": 6.0, "centre_eV": -11.98, "lower_mark_eV": -12.0, "upper_mark_eV": -11.9}, "K 3p": {"electrons_per_atom": 6.0, "centre_eV": -14.77, "lower_mark_eV": -14.9, "upper_mark_eV": -14.7}, "Au 5d": {"electrons_per_atom": 9.8, "centre_eV": -3.67, "lower_mark_eV": -4.5, "upper_mark_eV": -2.8}, "Sb 5s": {"electrons_per_atom": 1.7, "centre_eV": -8.47, "lower_mark_eV": -9.3, "upper_mark_eV": -4.7}, "Sb 5p": {"electrons_per_atom": 4.4, "centre_eV": -1.38, "lower_mark_eV": -4.2, "upper_mark_eV": -0.3}}, "shares_within_0.3_eV_of_the_valence_band_top_percent": {"Sb 5p": 77, "Au 5d": 10, "the rest": 12}, "shares_within_0.3_eV_of_the_conduction_band_bottom_percent": {"Sb 5p": 6, "Au 5d": 1, "Sb 5s": 1, "the rest": 92}, "shares_of_the_highest_filled_state_percent": {"Sb 5p": 80, "Au 5d": 11, "the rest": 9}, "shares_of_the_lowest_empty_state_percent": {"Sb 5p": 3, "Sb 5s": 1, "the rest": 97}}, "ground_state": {"method": "r²SCAN+rVV10", "program": "our DFT code", "energy_above_hull_meV_per_atom": 3, "magnetic_order": "none"}, "notes_on_the_results": {"notes": ["Energies are from the valence-band top, and states are counted down to −12 eV, or −17 for Rb 4p, K 3p, Sb 5s and Sb 5p. A shell may have gaps between its marks, so its centre is a mean and needn't be a level. Weight in a distant band can pull a mark far out, and the centre too.", "The highest energy at which Rb 4p holds most of the states is −11.93 eV, and the next band begins 2.45 eV above that. The highest energy at which K 3p holds most of the states is −14.58 eV, and the next band begins 2.55 eV above that.", "The rest of the states lies in shells that aren't named, such as most elements' outer s, or in no orbital, as between the atoms. At the conduction-band bottom it is so large that the named shells are a poor description. Most metals' empty p shells aren't projected on, so their neighbours' counts and shares take in part of that weight."]}, "run_times": {"this_property": ["Our DFT code, r²SCAN+rVV10 single point with density of states (8 atoms, 4×4×4 k-mesh, 9×9×9 k-mesh for the density of states): 59 s on 16 vCPUs (Intel Xeon)."]}}